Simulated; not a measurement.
{"formula": "Ti2VGa", "space_group": "Ama2", "property": "Bader charges", "method": {"name": "r²SCAN, with Bader's analysis of the density", "program": "our DFT code", "known_error": "In our tests on over 100 crystals, our DFT code's and VASP's mean charges of an element differed by 0.01 e in the median, and by about 0.3 e at most, in perchlorates, where our DFT code's match a calculation with all the electrons."}, "notes": ["Sites are numbered by element in the order of the structure's list, and are given only where an element's atoms differ by 0.05 e or more.", "A Bader charge is not an oxidation state: in a salt it's usually smaller, and in an alloy it also counts how the atoms share the space.", "Our own script averages the atoms' charges, and gives any maximum of the density on a bond between two like atoms of a non-metal or metalloid to those atoms.", "Electrons between the atoms, as in an electride, count as an atom's unless the density has a maximum there.", "The remaining notes are on the crystal's structure and ground state.", "r²SCAN can give a metal moments that are too large, or that the real one lacks, and can choose the wrong order."], "caution": "The crystal's structure or ground state is in some doubt; see the notes after the results.", "values": {"mean_charges_e": {"Ti": 0.77, "V": 0.03, "Ga": -1.58}, "charges_of_unlike_sites_e": {"Ti1": 0.73, "Ti2": 0.81}, "mean_basin_volumes_Å3": {"Ti": 12.7, "V": 15.4, "Ga": 21.4}}, "structure": {"cell": {"a": 4.987, "b": 7.065, "c": 7.059}, "sites": [["Ti", "4a", 0, 0, 0], ["Ti", "4b", 0.25, 0.1264, 0.3824], ["V", "4b", 0.25, 0.3725, 0.1292], ["Ga", "4b", 0.25, 0.2487, 0.7534]], "relaxed_in": "r²SCAN", "starting_structure": "a calculated one from the Open Quantum Materials Database"}, "ground_state": {"method": "r²SCAN", "program": "our DFT code", "energy_above_hull_meV_per_atom": 42, "magnetic_order": "antiferromagnetic"}, "notes_on_the_results": {"notes": ["The remaining notes are on the crystal's structure and ground state.", "In its magnetic order, a distortion shifts atoms by up to 0.04 Å, which is averaged out in the structure that is given."]}, "run_times": {"this_property": ["Our DFT code, r²SCAN single point with Bader charges (32 atoms, 180 k-points, spin-polarised): 7.2 min on 16 vCPUs (Intel Xeon)."]}}